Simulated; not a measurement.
{"material": "amorphous Ti₀.₇Al₀.₃O₁.₃₅N₀.₃₄ on Si", "family": "amorphous insulators on silicon, germanium and other cubic channels", "design": {"channel": "Si", "host": "Ti", "guest": "Al", "share": 0.3, "nitrogen": 0.2}, "what": "one cell of amorphous Ti₀.₇Al₀.₃O₁.₃₅N₀.₃₄", "formula": "Al12Ti29N14O55", "method": "Quenched from the melt with the learned potential PET-MAD, which also gave the vibrations, and relaxed with its cell in r²SCAN (our DFT code). The gap with vibrations is from one snapshot, so its difference from the gap at rest is noisy. A gap is at Γ. It passes over one filled level for every 20 anions, and up to as many empty ones that are spread over fewer than ten atoms. Our DFT code is version 0.2.0, and VASP is version 6.6.1, in our patched build r10. PET-MAD gives forces in two ways, as the gradient of its energy and by a quicker direct prediction, which needn't agree with it. This cell was quenched with the gradient, and the glasses in the method's own check against measurements with the direct forces. The optical permittivity is from r²SCAN in VASP.", "check_against_measurements": {"summary": "This method failed its check, against internal photoemission from one group on 12 channels and photoemission from seven groups on silicon. Between channels, a change in the insulator's conduction edge over the channel's valence edge was 0.68 eV off (root mean square), where 0.5 was allowed and predicting no change gives 0.70. A change of insulator was 0.69 eV off for electrons, against 0.64, and 0.87 for holes, against 0.92. Without silica, both were about twice as far off as predicting no change. Against internal photoemission, the conduction edges of insulators other than silica lay 0.5 eV too low on silicon, on average, and 0.5 eV too high on germanium. Barriers for holes were 0.7 eV too high on average, and Al₂O₃'s and HfO₂'s on silicon 0.9 to 2.3 eV too high. Nine of the alloy channels weren't compared, SiGe among them. The channel's gap, which the barrier for electrons subtracts, is unchecked, as are the density, the permittivity and the bonds.", "properties": {}}, "caveats": ["By our own rule, a cell is partly crystallised if its cations' strongest Bragg peak is over half a perfect crystal's. Glassy ones have 0.15 to 0.4 of it, and some lie between.", "The hybrid's gaps of these glasses can miss those of real films by about 2 eV either way. Silica's is 9.9 eV against a measured 8.9 (Afanas'ev and Stesmans, 2000)."], "quench_ps": 13.8, "partly_crystallised": false, "density_g_cm3": 3.448, "optical_permittivity_zz": 5.029, "gap_ev": {"r2scan": 2.726, "hse06": 3.733, "dielectric_dependent_pbe0": 4.05, "dielectric_dependent_pbe0_with_vibrations": 3.881}, "cations": {"Al": {"anions_around": 4.75, "median_bond_angstrom": 1.85}, "Ti": {"anions_around": 5.241, "median_bond_angstrom": 1.946}}, "largest_force_left_ev_angstrom": 0.017, "structure_from_learned_potential": {"lattice_angstrom": [[11.041, 0.0, 0.0], [0.0, 11.041, 0.0], [0.0, 0.0, 11.041]], "sites_fractional": [["Al", 0.1137, 0.5654, 0.8055], ["O", 0.9381, 0.4215, 0.614], ["O", 0.5282, 0.5935, 0.3187], ["Ti", 0.9563, 0.5724, 0.4977], ["O", 0.0226, 0.1806, 0.6691], ["Ti", 0.6074, 0.6379, 0.1721], ["O", 0.8012, 0.5914, 0.6284], ["O", 0.3653, 0.4778, 0.4235], ["Ti", 0.9811, 0.8794, 0.4448], ["O", 0.1779, 0.0076, 0.8514], ["O", 0.1348, 0.9019, 0.0532], ["O", 0.7071, 0.7842, 0.223], ["O", 0.2481, 0.1834, 0.7546], ["Ti", 0.1244, 0.7951, 0.6637], ["N", 0.1069, 0.5783, 0.4109], ["Ti", 0.871, 0.7876, 0.1465], ["O", 0.7264, 0.3465, 0.6903], ["Ti", 0.6251, 0.9341, 0.2772], ["O", 0.3598, 0.2685, 0.9378], ["O", 0.9972, 0.9006, 0.6563], ["Ti", 0.5415, 0.57, 0.8251], ["O", 0.576, 0.1422, 0.512], ["O", 0.8643, 0.9148, 0.0547], ["Ti", 0.5472, 0.0482, 0.997], ["O", 0.1632, 0.4109, 0.7648], ["Ti", 0.9903, 0.5722, 0.0328], ["N", 0.4948, 0.9471, 0.6624], ["Al", 0.1295, 0.9102, 0.2088], ["O", 0.4955, 0.7284, 0.7832], ["Ti", 0.2743, 0.1244, 0.9627], ["N", 0.9588, 0.4243, 0.1064], ["N", 0.2785, 0.8514, 0.7115], ["Ti", 0.7064, 0.2532, 0.8564], ["Ti", 0.3178, 0.5901, 0.0165], ["Ti", 0.4986, 0.8113, 0.9401], ["O", 0.5916, 0.1668, 0.762], ["Al", 0.426, 0.7774, 0.6307], ["Al", 0.9239, 0.0454, 0.6602], ["O", 0.6211, 0.9287, 0.8844], ["O", 0.4101, 0.3333, 0.1822], ["O", 0.4054, 0.8483, 0.4766], ["O", 0.2262, 0.791, 0.27], ["Al", 0.9688, 0.29, 0.0058], ["N", 0.3989, 0.0148, 0.9061], ["O", 0.8606, 0.6781, 0.0273], ["Ti", 0.4685, 0.3783, 0.0202], ["Al", 0.7833, 0.3934, 0.527], ["O", 0.9816, 0.8751, 0.2731], ["O", 0.3234, 0.0603, 0.5477], ["O", 0.1014, 0.2175, 0.9477], ["Al", 0.0854, 0.1338, 0.8112], ["Al", 0.8668, 0.0472, 0.9717], ["O", 0.7321, 0.8402, 0.6874], ["Ti", 0.2232, 0.5229, 0.5207], ["O", 0.3589, 0.229, 0.3773], ["N", 0.3923, 0.4848, 0.8898], ["Ti", 0.2612, 0.8972, 0.4087], ["O", 0.0275, 0.671, 0.1696], ["N", 0.8577, 0.4861, 0.3985], ["N", 0.7357, 0.0566, 0.2764], ["N", 0.473, 0.5337, 0.1033], ["Ti", 0.4069, 0.1577, 0.2405], ["Ti", 0.6392, 0.9874, 0.7293], ["O", 0.5375, 0.5115, 0.6821], ["O", 0.5761, 0.6971, 0.5421], ["O", 0.5892, 0.6988, 0.0056], ["Ti", 0.7353, 0.7368, 0.5724], ["O", 0.9612, 0.5413, 0.8518], ["Ti", 0.734, 0.1687, 0.1499], ["Al", 0.1513, 0.649, 0.2683], ["N", 0.7141, 0.1226, 0.9697], ["O", 0.3582, 0.6275, 0.5855], ["O", 0.7668, 0.0675, 0.6427], ["O", 0.8649, 0.3225, 0.8787], ["O", 0.884, 0.743, 0.473], ["Ti", 0.2059, 0.8473, 0.9158], ["O", 0.9027, 0.1639, 0.0835], ["Al", 0.4886, 0.9959, 0.4941], ["Al", 0.3133, 0.3395, 0.7909], ["O", 0.7099, 0.5478, 0.8507], ["Ti", 0.751, 0.094, 0.4607], ["N", 0.1353, 0.8279, 0.4904], ["Ti", 0.8281, 0.4814, 0.7712], ["O", 0.5513, 0.1633, 0.1301], ["O", 0.9141, 0.0273, 0.4831], ["N", 0.3372, 0.7525, 0.982], ["O", 0.1074, 0.7381, 0.838], ["Ti", 0.3361, 0.011, 0.726], ["O", 0.4704, 0.0184, 0.3221], ["O", 0.742, 0.31, 0.2255], ["Ti", 0.5712, 0.2775, 0.6154], ["O", 0.7962, 0.2441, 0.4687], ["O", 0.2981, 0.1159, 0.1239], ["O", 0.6123, 0.353, 0.9472], ["N", 0.1823, 0.3544, 0.5306], ["Ti", 0.503, 0.5465, 0.5117], ["O", 0.1903, 0.0133, 0.3141], ["N", 0.4129, 0.3114, 0.6462], ["Al", 0.0687, 0.3331, 0.6455], ["O", 0.645, 0.9231, 0.4452], ["O", 0.6161, 0.4119, 0.4969], ["Ti", 0.8403, 0.4381, 0.2346], ["O", 0.1577, 0.5557, 0.9679], ["O", 0.9377, 0.0565, 0.8319], ["O", 0.7312, 0.5425, 0.1706], ["Ti", 0.3993, 0.4852, 0.2541], ["O", 0.54, 0.9223, 0.1006], ["O", 0.1092, 0.6144, 0.6453], ["Ti", 0.3051, 0.2364, 0.533], ["O", 0.2593, 0.5557, 0.1922]]}, "structure_after_r2scan": {"lattice_angstrom": [[11.031, 0.144, -0.087], [0.144, 11.127, -0.119], [-0.087, -0.119, 10.943]], "sites_fractional": [["Al", 0.1113, 0.5659, 0.8049], ["O", 0.9353, 0.4176, 0.6156], ["O", 0.5278, 0.5949, 0.3244], ["Ti", 0.9567, 0.5689, 0.5005], ["O", 0.0237, 0.1792, 0.6689], ["Ti", 0.6048, 0.6362, 0.1764], ["O", 0.8011, 0.5912, 0.6332], ["O", 0.366, 0.4743, 0.4229], ["Ti", 0.9763, 0.8729, 0.4468], ["O", 0.1862, 0.012, 0.8585], ["O", 0.121, 0.8996, 0.0521], ["O", 0.7052, 0.7825, 0.2214], ["O", 0.2477, 0.1836, 0.7547], ["Ti", 0.129, 0.793, 0.6597], ["N", 0.1048, 0.575, 0.4082], ["Ti", 0.8661, 0.7858, 0.1434], ["O", 0.7262, 0.3465, 0.6899], ["Ti", 0.6249, 0.9349, 0.274], ["O", 0.3556, 0.279, 0.9395], ["O", 0.9998, 0.8978, 0.6563], ["Ti", 0.5397, 0.5733, 0.8254], ["O", 0.5752, 0.142, 0.5112], ["O", 0.8589, 0.912, 0.0513], ["Ti", 0.5534, 0.0491, 0.9955], ["O", 0.1608, 0.4103, 0.7671], ["Ti", 0.9889, 0.5695, 0.0329], ["N", 0.496, 0.9493, 0.6618], ["Al", 0.1188, 0.9081, 0.209], ["O", 0.4949, 0.7299, 0.7825], ["Ti", 0.2774, 0.1347, 0.965], ["N", 0.9612, 0.4241, 0.108], ["N", 0.2787, 0.8566, 0.7102], ["Ti", 0.7088, 0.2514, 0.8564], ["Ti", 0.3178, 0.5977, 0.016], ["Ti", 0.5011, 0.8135, 0.9442], ["O", 0.5939, 0.1709, 0.7593], ["Al", 0.4282, 0.7796, 0.6275], ["Al", 0.9263, 0.0445, 0.66], ["O", 0.6208, 0.9262, 0.884], ["O", 0.4162, 0.3369, 0.1817], ["O", 0.4065, 0.8513, 0.4718], ["O", 0.2207, 0.7895, 0.2658], ["Al", 0.9689, 0.2872, 0.0089], ["N", 0.4074, 0.0331, 0.9021], ["O", 0.8556, 0.6735, 0.0252], ["Ti", 0.4698, 0.3825, 0.0193], ["Al", 0.7826, 0.3886, 0.5263], ["O", 0.9746, 0.8719, 0.2741], ["O", 0.3244, 0.0626, 0.5469], ["O", 0.104, 0.2202, 0.9493], ["Al", 0.0879, 0.1341, 0.8124], ["Al", 0.8732, 0.043, 0.9714], ["O", 0.7356, 0.8408, 0.6894], ["Ti", 0.2236, 0.5208, 0.5181], ["O", 0.362, 0.2324, 0.3776], ["N", 0.3923, 0.4911, 0.8883], ["Ti", 0.257, 0.8948, 0.4059], ["O", 0.0217, 0.6687, 0.1712], ["N", 0.8575, 0.4809, 0.4018], ["N", 0.7375, 0.0529, 0.2768], ["N", 0.4741, 0.5371, 0.1046], ["Ti", 0.4146, 0.1632, 0.2391], ["Ti", 0.6415, 0.9867, 0.7296], ["O", 0.5329, 0.511, 0.6798], ["O", 0.5745, 0.6987, 0.5475], ["O", 0.587, 0.697, 0.0057], ["Ti", 0.7356, 0.7336, 0.5752], ["O", 0.9611, 0.5408, 0.8517], ["Ti", 0.7411, 0.1654, 0.1514], ["Al", 0.1489, 0.6486, 0.2684], ["N", 0.7189, 0.1208, 0.9675], ["O", 0.3554, 0.6338, 0.5788], ["O", 0.7682, 0.0659, 0.6456], ["O", 0.8658, 0.3208, 0.8805], ["O", 0.8825, 0.7371, 0.4745], ["Ti", 0.2006, 0.8485, 0.9169], ["O", 0.9095, 0.1598, 0.0843], ["Al", 0.4874, 0.997, 0.4915], ["Al", 0.3118, 0.3425, 0.791], ["O", 0.7069, 0.5431, 0.8537], ["Ti", 0.7493, 0.0913, 0.4614], ["N", 0.1344, 0.8229, 0.4863], ["Ti", 0.8268, 0.4777, 0.7731], ["O", 0.5592, 0.1617, 0.133], ["O", 0.9137, 0.0233, 0.4852], ["N", 0.3365, 0.7599, 0.9816], ["O", 0.1105, 0.7372, 0.8322], ["Ti", 0.3358, 0.0161, 0.7262], ["O", 0.4709, 0.0215, 0.3199], ["O", 0.7483, 0.3086, 0.2241], ["Ti", 0.5705, 0.2789, 0.6141], ["O", 0.7943, 0.2395, 0.4694], ["O", 0.3005, 0.1186, 0.1267], ["O", 0.6131, 0.3504, 0.9505], ["N", 0.1797, 0.3542, 0.5298], ["Ti", 0.5029, 0.5476, 0.5111], ["O", 0.1816, 0.0103, 0.3156], ["N", 0.4111, 0.3113, 0.6482], ["Al", 0.0684, 0.3306, 0.6462], ["O", 0.6443, 0.9251, 0.4437], ["O", 0.615, 0.4101, 0.4948], ["Ti", 0.8424, 0.4362, 0.2351], ["O", 0.1574, 0.5618, 0.9694], ["O", 0.9449, 0.0557, 0.8324], ["O", 0.7295, 0.5403, 0.1724], ["Ti", 0.4017, 0.4888, 0.2543], ["O", 0.5386, 0.922, 0.0982], ["O", 0.108, 0.6089, 0.6426], ["Ti", 0.3045, 0.2364, 0.5316], ["O", 0.261, 0.5596, 0.1906]]}, "run_times": ["r²SCAN and HSE06 on the channel's crystal in our DFT code (8 atoms): 26 s on 16 vCPUs (Intel Xeon).", "melt and quench of the insulator on the channel with PET-MAD, 10 runs (226 atoms): 1,155 to 1,613 s each on 16 vCPUs (AMD EPYC).", "r²SCAN relaxation of the stack in our DFT code, 10 runs (226 atoms): 199 to 655 s each on 16 vCPUs (AMD EPYC, Intel Xeon).", "melt, quench and vibrations of the glass with PET-MAD, on its energy's gradient, 6 runs (110 atoms): 2,274 to 2,552 s each on 4 vCPUs (Intel Xeon).", "r²SCAN relaxation of the glass in our DFT code, 6 runs (110 atoms): 135 to 462 s each on 16 vCPUs (AMD EPYC, Intel Xeon).", "levels of the glass in our DFT code, once with HSE06 and twice with dielectric-dependent PBE0, 6 runs (110 atoms): 293 to 779 s each on 16 vCPUs (AMD EPYC, Intel Xeon)."]}